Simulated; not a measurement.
{"formula": "LuSeAt", "space_group": "Pmmn", "property": "effective masses", "method": {"name": "r²SCAN+rVV10 without spin–orbit coupling or phonons, as the bare bands' conductivity masses, averaged over each edge's carriers at 300 K", "program": "The DFT code and BoltzTraP2 26.3.1", "known_error": "Without spin–orbit coupling, masses in compounds of Tl, Pb, Bi, Po or At can be far off, and in our tests on two lead chalcogenides were about four times the measured ones or more."}, "notes": ["The layers lie in the ab plane.", "A carrier's mass is the harmonic mean over directions.", "The distance to the next band is the least at one k-point, among the states within 0.1 eV of the edge.", "Spin–orbit coupling on its heavy atoms can change the masses markedly.", "The remaining notes are on the crystal's structure and ground state.", "Nearly all the compounds of At from which the hull is built are copies of like elements' compounds, so a missing competing phase is likelier than usual.", "Spin–orbit coupling, left out unless a result names it, is strong in At. In our r²SCAN tests it raised four astatides' formation energies by 0.2 eV per At atom, lowered KAtF₄'s by as much, and narrowed the astatides' gaps by up to 0.9 eV.", "The gap in r²SCAN+rVV10 is typically 20 to 30% too narrow, by our tests.", "With spin–orbit coupling a gap in r²SCAN+rVV10 is usually too narrow, so it needn't be nearer the real one than the gap without."], "structure": {"origin_choice": 2, "cell": {"a": 4.156, "b": 5.517, "c": 9.134}, "sites": [["Lu", "2a", 0.25, 0.25, 0.1174], ["Se", "2b", 0.25, 0.75, 0.088], ["At", "2b", 0.25, 0.75, 0.6362]], "relaxed_in": "r²SCAN+rVV10", "starting_structure": "a guess, made by putting other elements into another crystal's structure, with its cell estimated from like compounds, by learned potentials and a fit to DFT's volumes"}, "values": {"electron_mass_mₑ": 0.76, "electron_masses_by_direction_mₑ": {"along a": 0.37, "along b": 1.2, "along c": 2.5}, "electron_mass_within_layers_mₑ": 0.56, "electron_density_of_states_mass_mₑ": 1.2, "effective_density_of_conduction_states_at_300_K_per_cm3": 3.3e+19, "conduction_bottom_at": "Γ", "distance_to_the_next_conduction_band_eV": 0.0, "hole_mass_mₑ": 0.45, "hole_masses_by_direction_mₑ": {"along a": 0.22, "along b": 0.9, "along c": 0.98}, "hole_mass_within_layers_mₑ": 0.36, "hole_density_of_states_mass_mₑ": 0.61, "effective_density_of_valence_states_at_300_K_per_cm3": 1.2e+19, "valence_top_at": "Γ", "distance_to_the_next_valence_band_eV": 0.16}, "ground_state": {"method": "r²SCAN+rVV10", "program": "dft", "energy_above_hull_meV_per_atom": 0, "magnetic_order": "none"}, "run_times": {"this_property": ["r²SCAN+rVV10 single point with band energies (6 atoms, 48 k-points, bands at 60 k-points): 46 s on 4 vCPUs (Intel Xeon).", "r²SCAN+rVV10 single point with band energies, 5 runs (6 atoms, 48 k-points): from 18 s (bands at 222 k-points) to 32 s (bands at 256 k-points) on 16 vCPUs (Intel Xeon), summing to 2.0 min.", "BoltzTraP2, band interpolation and Boltzmann transport (6 atoms, 5 bands, 763 irreducible k-points): 26 s on 4 vCPUs (AMD EPYC).", "Together these used 38 vCPU-minutes."]}}